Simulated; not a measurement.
{"formula": "BN0.946P0.054", "space_group": "P6_3/mmc", "property": "random alloy", "of": {"alloy": "BN1-xPx", "x": 0.054}, "method": {"name": "r²SCAN+rVV10 on a special quasirandom cell of 112 atoms, at 0 K and without the entropy of mixing; the gap is HSE06's without spin–orbit coupling, self-consistent on one k-point, plus what a dense mesh adds in the end members, and with degenerate band edges averaged", "program": "The DFT code, and icet 4.0 for the arrangement", "known_error": "We have no test on such alloys, and in our tests on seven alloys with a gap and no moments, whose interaction parameters were between 0 and 0.25 eV, those lay 0.03 eV from measured or fitted values on average, usually above."}, "notes": ["In our tests two codes' mixing energies differed by up to 1.3 meV per atom, which here would be 0.05 eV in the interaction parameter.", "The cell holds only 3 P atoms, so it is a rough stand-in for a random alloy.", "The distances are means over each shared site's 3 nearest atoms in the structure that is given, and leave out any bond that the cell has formed since.", "Our list of phases has no other structure of this formula, so none was compared."], "caution": "Some of these results are doubtful; see the notes after them.", "structure": {"cell": {"a": 2.508, "c": 7.419}, "sites": [["B", "2b", 0, 1, 0.25], [{"N": 0.946, "P": 0.054}, "2d", "1/3", "2/3", 0.75]], "relaxed_in": "r²SCAN+rVV10", "starting_structure": "one between the relaxed BN and BP, both begun in the structure of BN, which is a measured one from the Crystallography Open Database"}, "values": {"band_gap_eV": null, "end_members_gaps_in_this_structure_eV": {"BN": 5.52, "BP": 1.17}, "mixing_energy_meV_per_atom": 61.0, "interaction_parameter_eV_per_shared_site": 2.408, "formation_energy_eV_per_atom": -1.275, "density_g_per_cm3": 2.16, "volume_Å3_per_atom": 9.9, "volume_above_vegards_law_percent": 9.7, "mean_lengths_of_the_given_structures_bonds_Å": {"B–N": 1.45, "B–P": 1.85}}, "ground_state": {"method": "r²SCAN+rVV10", "program": "dft", "energy_above_hull_meV_per_atom": 85}, "notes_on_the_results": {"notes": ["The cell didn't keep the structure that is given, since its atoms moved up to 1.3 Å from their sites, the atoms of one kind of site moved 0.44 Å together and it was strained by 11%, so its values are those of a distorted form.", "Its gap in HSE06 has no value. Without exact exchange, this cell's gap was at least 0.07 eV narrower at other k-points than at those that were taken for its band edges, so the true edges lie elsewhere.", "Among measured and predicted phases the hull is of BN (P6_3/mmc) and BP (F-43m), and lies 24 meV per atom below the end members in this structure, from which the mixing energy is taken.", "The structure is the supercell's average, in BN's symmetry, and the atoms lie up to 1.35 Å from its sites. A learned potential took the relaxation's first steps, and DFT finished it.", "The formation energy is relative to α-rhombohedral B, N₂ molecules and black P (measured enthalpies usually start from red P or else from white P, which lies higher)."]}, "run_times": {"this_property": ["r²SCAN+rVV10 single point, 4 runs (4 atoms): from 3 s (224 k-points) to 5 s (147 k-points, spin-polarised) on 4 vCPUs, summing to 16 s.", "r²SCAN+rVV10 relaxation, 5 runs (4 atoms): from 6 s (324 k-points, 2 steps) to 31 s (324 k-points, 10 steps) on 4 vCPUs, summing to 58 s.", "r²SCAN+rVV10 relaxation (112 atoms, 2×2×2 k-mesh, 8 steps): 57 s on 16 vCPUs (AMD EPYC).", "r²SCAN+rVV10 single point with band energies, 11 runs (4 atoms): from 4 s (324 k-points, bands at 38 k-points) to 7 s (400 k-points, bands at 71 k-points) on 4 vCPUs, summing to 54 s.", "r²SCAN+rVV10 single point with band energies (112 atoms, 1 k-point, bands at 51 k-points): 1.9 min on 16 vCPUs (AMD EPYC).", "The learned potential PET-MAD, first guess at the structure, which DFT may not use (4 atoms): 22 s on 4 vCPUs (AMD EPYC).", "The learned potential PET-MAD, relaxations of the shaken end members, with the choice of their supercell (112 atoms): 2.1 min on 4 vCPUs (AMD EPYC).", "HSE06 single point with band energies, 4 runs (4 atoms, bands at 8 k-points): from 4 s (192 k-points) to 9 s (324 k-points) on 16 vCPUs (Intel Xeon), summing to 24 s.", "icet and the learned potential PET-MAD, search for a special quasirandom structure, and its relaxation to start DFT from (112 atoms): 5.5 min on 4 vCPUs (AMD EPYC).", "r²SCAN+rVV10+SOC single point with band energies, 2 runs (4 atoms, 28 k-points, bands at 8 k-points): 5 to 6 s each on 4 vCPUs (Intel Xeon).", "HSE06 single point with unfolded bands (112 atoms, 1 k-point, bands at 7 k-points): 14 min on 16 vCPUs (AMD EPYC).", "Together these used 5.3 vCPU-hours.", "Its runs, timed or not, include those on its pure end members."]}}